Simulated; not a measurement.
{"formula": "Sc4Pd15Bi", "space_group": "P4/mmm", "property": "Bader charges", "method": {"name": "r²SCAN, with Bader's analysis of the density", "program": "our DFT code", "known_error": "In our tests on over 100 crystals, our DFT code's and VASP's mean charges of an element differed by 0.01 e in the median, and by about 0.3 e at most, in perchlorates, where our DFT code's match a calculation with all the electrons."}, "notes": ["Sites are numbered by element in the order of the structure's list, and are given only where an element's atoms differ by 0.05 e or more.", "A Bader charge is not an oxidation state: in a salt it's usually smaller, and in an alloy it also counts how the atoms share the space.", "Our own script averages the atoms' charges, and gives any maximum of the density on a bond between two like atoms of a non-metal or metalloid to those atoms.", "Electrons between the atoms, as in an electride, count as an atom's unless the density has a maximum there.", "The values leave out spin–orbit coupling."], "values": {"mean_charges_e": {"Sc": 1.67, "Pd": -0.49, "Bi": 0.7}, "charges_of_unlike_sites_e": {"Pd1": -0.27, "Pd2": -0.57, "Pd3": -0.53, "Pd4": -0.55, "Pd5": -0.39, "Pd6": -0.57}, "mean_basin_volumes_Å3": {"Sc": 9.9, "Pd": 17.4, "Bi": 18.3}}, "structure": {"cell": {"a": 3.998, "c": 19.99}, "sites": [["Sc", "2g", 0, 0, 0.2057], ["Sc", "2g", 0, 0, 0.4016], ["Pd", "1c", 0.5, 0.5, 0], ["Pd", "2e", 0, 0.5, 0.5], ["Pd", "2h", 0.5, 0.5, 0.2025], ["Pd", "2h", 0.5, 0.5, 0.4012], ["Pd", "4i", 0, 0.5, 0.1052], ["Pd", "4i", 0, 0.5, 0.3023], ["Bi", "1a", 0, 0, 0]], "relaxed_in": "r²SCAN", "starting_structure": "a calculated one from the Alexandria database"}, "ground_state": {"method": "r²SCAN", "program": "our DFT code", "energy_above_hull_meV_per_atom": 1, "magnetic_order": "none"}, "run_times": {"this_property": ["Our DFT code, r²SCAN single point with Bader charges (20 atoms, 676 k-points): 33 s on 16 vCPUs (Intel Xeon)."]}}